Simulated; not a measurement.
{"formula": "Zr4Ru7As6", "space_group": "Im-3m", "property": "optical response and colour of a metal", "method": {"name": "r²SCAN", "program": "dft", "known_error": "In our tests on 21 metals, its reflectance near 633 nm missed the measured one by 4 percentage points in the median, but by 19 to 28 in copper, TiN and AuAl₂, and in an earlier test by 38 in VN."}, "notes": ["The spectrum is that of independent particles, without local fields or spin–orbit coupling. The free electrons' damping isn't calculated, but taken as 0.1 eV. The transitions between bands are smeared by 0.1 eV, and their lifetimes, which would smooth peaks and dips, are left out.", "A reflectance is a flat surface's at normal incidence, and the colour is that of its mirror reflection in daylight. They and ε are means over polarisations. The film is free-standing and has that mean ε, and the sunlight is AM1.5G. The sphere is far smaller than the wavelength, and a value for a range is a mean over photon energy. The dip is the lowest clear local minimum from 390 to 750 nm, and its place is only rough.", "The lowest plasmon is taken as the first energy at which ε₁ rises through zero with an ε₂ under 2, or under 5 if that zero is sharp. The strongest peak of energy loss can lie far higher. Over 8 eV ε₁ often grazes zero, so the plasmon can be many eV wide, and another zero could have counted. Its energy hasn't been tested against measurement."], "values": {"unscreened_plasma_energy_of_free_electrons_eV": 2.02, "lowest_plasmon_eV": 21.4, "interband_onset_eV": null, "reflectance_percent": {"450 nm": 52, "550 nm": 53, "633 nm": 47, "650 nm": 48}, "permittivity_at_633_nm": {"ε1": 15, "ε2": 18}, "dip_in_reflectance": {"wavelength_nm": 620, "reflectance_percent": 47}, "interband_ε2": {"0.5 eV": 16, "0.75 eV": 17, "1 eV": 19, "1.25 eV": 33, "1.5 eV": 25, "2 eV": 17, "3 eV": 28, "5 eV": 10}, "colour_CIELAB": {"L*": 77, "a*": -4, "b*": -2, "C*": 4}, "sunlight_absorbed_by_an_opaque_piece_percent": 48, "daylight_through_a_10_nm_film_percent": 18, "absorption_of_a_small_sphere_in_water_um2_per_um3": {"400 to 700 nm": 7.2, "700 to 1350 nm": 3.2}, "mean_interband_ε2_from_800_to_2500_nm": 22}, "structure": {"cell": {"a": 8.135}, "sites": [["Zr", "8c", 0.25, 0.25, 0.25], ["Ru", "2a", 0, 0, 0], ["Ru", "12d", 0.25, 0, 0.5], ["As", "12e", 0.3147, 0, 0]], "relaxed_in": "r²SCAN", "starting_structure": "a calculated one from the Alexandria database"}, "ground_state": {"method": "r²SCAN", "program": "dft", "energy_above_hull_meV_per_atom": 0, "magnetic_order": "none"}, "notes_on_the_results": {"notes": ["The mean ε₁ first rises through zero at 0.38 eV, but with an ε₂ of 27 that is too damped to count as a plasmon. The lowest zero that is sharp, or has little loss, is the plasmon at 21.40 eV.", "Up to 8 eV, the mean ε₂ of the transitions between bands has local peaks of 33 at 1.2 eV and 28 at 3.0 eV. It is already over 1 at 0.3 eV, the lowest energy that is looked at, so no onset is given. A clear window, in which it stays under 1 just above the plasmon, is looked for only where the plasmon lies under 5 eV.", "Between 0.5 and 5 eV, a small sphere of it in water absorbs with its most prominent peak at 1.92 eV, where its cross-section for each volume is 5.6 μm² per μm³ and ε is 15 + 18i. By 5 eV that cross-section has risen further, to 50. The sphere's plasmon needs ε₁ near −3.5 and a small ε₂."]}, "run_times": {"this_property": ["r²SCAN single point with independent-particle optics (17 atoms, 6×6×6 k-mesh, 264 bands, k·p interpolation between the k-points): 3.0 min on 4 vCPUs (Intel Xeon)."]}}